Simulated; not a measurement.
{"formula": "Co5Sn7", "space_group": "I4mm", "property": "magnetic ground state among collinear orders", "method": {"name": "r²SCAN", "program": "dft", "known_error": "On metals of V to Ni other than oxides and halides in our tests, it told rightly whether a magnet has a net moment or is an antiferromagnet in 82 of 96, made strong magnets' net moments 14% too large on average, and gave moments to 13 of 22 that have no magnetic order. Its competing phases and elements may have used one too. Put on one zero, their energies agreed within 0.13 meV per atom in nine of ten, but about one magnetic run in fifty ended in another state."}, "notes": ["The moments are spins alone, and a site's is that within a sphere whose radius is about 0.4 of its atom's shortest bond.", "A label such as Co1 counts that element's sites, in the structure's order.", "The values with spin–orbit coupling rest on a further run, with no atom moved and the spins started along c. All the others leave it out.", "r²SCAN puts the magnetic metals Cr, Fe and Co too low in energy beside many of their compounds, so one that has been made can seem unstable, most of all where that element is among its competing phases. r²SCAN puts grey tin, the reference for Sn, about 0.1 eV per atom too far below white tin, the metal (against the real difference in Mehl et al., arXiv:2010.07168). So a metal's formation energy can be about 0.1 eV too high for each Sn atom, as our fit to measured intermetallics also finds, with a wide scatter. That changes its energy above the hull only where elemental Sn is a competing phase.", "r²SCAN can give a metal moments that are too large, or that the real one lacks, and can choose the wrong order."], "caution": "Some of these results are doubtful; see the notes after them.", "values": {"magnetic_order": "antiferromagnetic", "kind_of_order_is_decided_in_this_method": true, "net_moment_μB_per_formula_unit": 0.0, "site_moments_μB": {"Co1": [0.5, -0.5], "Co2": [0.86, -0.86]}, "with_spin_orbit": {"sizes_of_spin_moments_μB": {"Co": {"from": 0.51, "to": 0.87}}}, "without_it_on_the_same_k_points": {"sizes_of_spin_moments_μB": {"Co": {"from": 0.51, "to": 0.87}}}, "list_of_orders": [{"order": "the ground state's order (spins opposed in none of the Co2–Co2 pairs at 2.74 Å, none at 4.34 Å and all at 4.36 Å)", "energy_meV_per_magnetic_atom": -14.1}, {"order": "spins opposed in all of the Co2–Co2 pairs at 2.74 Å, none at 4.34 Å and all at 4.36 Å (0.7 μB on only 4/5 of the Co)", "energy_meV_per_magnetic_atom": -4.9}, {"order": "spins opposed in all of the Co2–Co2 pairs at 2.74 Å, none at 4.34 Å and all at 4.36 Å (0.6 μB on only 4/5 of the Co)", "energy_meV_per_magnetic_atom": -4.7}, {"order": "no moments", "energy_meV_per_magnetic_atom": 0}]}, "structure": {"cell": {"a": 8.245, "c": 6.248}, "sites": [["Co", "2a", 0, 0, 0], ["Co", "8d", 0.2335, 0, 0.3111], ["Sn", "2a", 0, 0, 0.5974], ["Sn", "4b", 0, 0.5, 0.0859], ["Sn", "8c", 0.2142, 0.2142, 0.986]], "relaxed_in": "r²SCAN", "starting_structure": "a calculated one from the Alexandria database"}, "ground_state": {"method": "r²SCAN", "program": "dft", "energy_above_hull_meV_per_atom": 80}, "notes_on_the_results": {"notes": ["By their coarse meshes of k-points, the list's energies can be several meV off.", "Spins are parallel out to 3.85 Å, and opposed in 4/5 of the Co2–Co2 pairs at 4.40 Å and in none of the Co1–Co2 pairs at 4.71 Å. The spins form (001) layers 1.2 to 1.9 Å apart, two up and two down.", "This is the lowest state found from 13 collinear starts. The list's distances and energies, per Co, are from rougher runs with fewer k-points, on the structure relaxed from parallel spins. With the two compared states relaxed and with the full k-points, this state lies 18.9 meV per Co below the state without moments."]}}